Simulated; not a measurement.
{"formula": "Au7Zn2Ga", "space_group": "C2/c", "property": "Mössbauer parameters", "of": {"nucleus": "197Au"}, "method": {"name": "r²SCAN", "program": "dft", "known_error": "Those of linear gold(I) were 11 to 38% too small, and those of square-planar gold(III) up to 1.9 mm/s off, most of all where the measured one is near zero."}, "notes": ["Spin–orbit coupling is left out, which can move the gradients at and beside Au. In our tests it moved some heavy elements' by next to nothing, and Bi's in Bi₂Se₃ by over half.", "Where the asymmetry is near 1, the signs and Vzz's axis say little."], "caution": "Some of these results are doubtful; see the notes after them.", "structure": {"cell": {"a": 14.05, "b": 5.613, "c": 9.381, "beta": 115.12}, "sites": [["Au", "4e", 0, 0.1187, 0.25], ["Au", "8f", 0.0976, 0.3, 0.5728], ["Au", "8f", 0.1198, 0.1918, 0.027], ["Au", "8f", 0.1916, 0.4222, 0.3606], ["Zn", "8f", 0.2048, 0.0442, 0.8279], ["Ga", "4e", 0, 0.6029, 0.25]], "relaxed_in": "r²SCAN", "starting_structure": "a calculated one from the Alexandria database"}, "values": {"sites": {"Au1": {"isomer_shift_mm_per_s": null, "quadrupole_splitting_mm_per_s": -1.11, "Vzz_1e21_V_per_m2": -10.4, "asymmetry": 0.22, "Vzz_axis": "at 90° to its shortest bond (to Ga)"}, "Au2": {"isomer_shift_mm_per_s": null, "quadrupole_splitting_mm_per_s": 0.73, "Vzz_1e21_V_per_m2": 6.57, "asymmetry": 0.51, "Vzz_axis": "towards a neighbouring Zn"}, "Au3": {"isomer_shift_mm_per_s": null, "quadrupole_splitting_mm_per_s": 1.23, "Vzz_1e21_V_per_m2": 10.1, "asymmetry": 0.99}, "Au4": {"isomer_shift_mm_per_s": null, "quadrupole_splitting_mm_per_s": 0.74, "Vzz_1e21_V_per_m2": 6.12, "asymmetry": 0.95, "Vzz_axis": "at 56° to its shortest bond (to Ga)"}}}, "ground_state": {"method": "r²SCAN", "program": "dft", "energy_above_hull_meV_per_atom": 29, "magnetic_order": "none"}, "notes_on_the_results": {"notes": ["The parameters are for atoms at rest. Velocities are for the γ ray of 77.3 keV. The splitting has the sign of eQVzz, for the ground level's tabulated quadrupole moment Q of +547 mb (Stone, IAEA, INDC(NDS)-0833, 2021). A site's number counts its element's sites in the structure's order.", "At Au1 the isomer shift comes out as +0.49 mm/s.", "At Au2 the isomer shift comes out as +0.51 mm/s.", "At Au2, a coarser mesh of k-points changes the quadrupole splitting by 0.04 mm/s.", "At Au3 the isomer shift comes out as +0.86 mm/s.", "At Au3 the asymmetry is so near 1 that the quadrupole splitting and Vzz have no sign.", "At Au4 the isomer shift comes out as +0.85 mm/s.", "By Löwdin's projections in the DFT code, Au1's d orbitals hold 9.75 electrons, and dxy + dx²−y² − (dxz + dyz)/2 − dz² is −0.02, with z along the axis of Vzz; Au2's d orbitals hold 9.74 electrons, and dxy + dx²−y² − (dxz + dyz)/2 − dz² is −0.01, with z along the axis of Vzz; Au3's d orbitals hold 9.75 electrons, and dxy + dx²−y² − (dxz + dyz)/2 − dz² is −0.02, with z along the axis of Vzz. These counts move charge from anions to cations, so they compare only between sites with like neighbours, and to about 0.03 electron. A positive imbalance makes Vzz more positive, but uneven p orbitals, which aren't counted, often outweigh it.", "The isomer shift is against a source in Pt, from the density at the nucleus by a straight line that is fitted to the measured shifts of 12 sites. It misses those by nearly a fifth of their range, so the shift isn't given as a value."]}, "run_times": {"this_property": ["r²SCAN single point with electric field gradients (20 atoms, 576 k-points): 2.5 min on 16 vCPUs (Intel Xeon).", "r²SCAN single point with electric field gradients on a coarser k-mesh as a check (20 atoms, 288 k-points): 37 s on 16 vCPUs (Intel Xeon).", "r²SCAN single point (20 atoms, 288 k-points): 29 s on 16 vCPUs (AMD EPYC).", "Together these used 57 vCPU-minutes."]}}